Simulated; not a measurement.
{"formula": "Y2Ir4Ga3Al", "space_group": "P-4m2", "property": "Mössbauer parameters", "of": {"nucleus": "193Ir"}, "method": {"name": "r²SCAN", "program": "dft", "known_error": "These runs use's own PAW data, which differ from the ground state's."}, "notes": ["Spin–orbit coupling is left out, which can move the gradients at and beside Ir. In our tests it moved some heavy elements' by next to nothing, and Bi's in Bi₂Se₃ by over half."], "structure": {"cell": {"a": 4.194, "c": 10.181}, "sites": [["Y", "2g", 0, 0.5, 0.2334], ["Ir", "1a", 0, 0, 0], ["Ir", "1b", 0.5, 0.5, 0], ["Ir", "2g", 0, 0.5, 0.6323], ["Ga", "1c", 0.5, 0.5, 0.5], ["Ga", "2g", 0, 0.5, 0.8722], ["Al", "1d", 0, 0, 0.5]], "relaxed_in": "r²SCAN", "starting_structure": "a calculated one from the Alexandria database"}, "values": {"sites": {"Ir1": {"isomer_shift_mm_per_s": -0.06, "quadrupole_splitting_mm_per_s": 4.51, "Vzz_1e21_V_per_m2": 29.2, "asymmetry": 0, "Vzz_axis": "along c"}, "Ir2": {"isomer_shift_mm_per_s": -0.08, "quadrupole_splitting_mm_per_s": 4.56, "Vzz_1e21_V_per_m2": 29.6, "asymmetry": 0, "Vzz_axis": "along c"}, "Ir3": {"isomer_shift_mm_per_s": 1.31, "quadrupole_splitting_mm_per_s": -1.48, "Vzz_1e21_V_per_m2": -9.6, "asymmetry": 0.07, "Vzz_axis": "along c (towards a neighbouring Ga)"}}, "mean_isomer_shift_mm_per_s": 0.62}, "ground_state": {"method": "r²SCAN", "program": "dft", "energy_above_hull_meV_per_atom": 49, "magnetic_order": "none"}, "notes_on_the_results": {"notes": ["The parameters are for atoms at rest. Velocities are for the γ ray of 73 keV. The splitting has the sign of eQVzz, for the ground level's tabulated quadrupole moment Q of +751 mb (Stone, IAEA, INDC(NDS)-0833, 2021). A site's number counts its element's sites in the structure's order.", "By Löwdin's projections in the DFT code, Ir1's d orbitals hold 8.11 electrons, and dxy + dx²−y² − (dxz + dyz)/2 − dz² is −0.13, with z along the axis of Vzz; Ir2's d orbitals hold 8.11 electrons, and dxy + dx²−y² − (dxz + dyz)/2 − dz² is −0.14, with z along the axis of Vzz; Ir3's d orbitals hold 8.27 electrons, and dxy + dx²−y² − (dxz + dyz)/2 − dz² is +0.05, with z along the axis of Vzz. These counts move charge from anions to cations, so they compare only between sites with like neighbours, and to about 0.03 electron. A positive imbalance makes Vzz more positive, but uneven p orbitals, which aren't counted, often outweigh it.", "The isomer shift is against Ir metal, from the density at the nucleus by a straight line that is fitted to the measured shifts of 7 sites. So few sites make the known error itself unsure, and five of them are complex ions, which we calculated in salts of our own choice."]}, "run_times": {"this_property": ["r²SCAN single point with electric field gradients (10 atoms, 2,250 k-points): 1.7 min on 4 vCPUs (Intel Xeon).", "r²SCAN single point with electric field gradients on a coarser k-mesh as a check (10 atoms, 1,024 k-points): 82 s on 4 vCPUs (Intel Xeon).", "r²SCAN single point (10 atoms, 486 k-points): 30 s on 4 vCPUs (AMD EPYC).", "Together these used 14 vCPU-minutes."]}}